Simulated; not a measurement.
{"formula": "FeGeSbO6", "space_group": "P-31c", "property": "magnetocrystalline anisotropy and orbital moments", "method": {"name": "r²SCAN with spin–orbit coupling, in the projected form, by second variation, without the spins' canting", "program": "dft", "known_error": "On insulators with first-row d³ or high-spin d⁵ ions in our tests, it missed the measured anisotropy by up to 0.35 meV per magnetic atom. On eight of those in the DFT code, second variation missed by up to 0.13 meV, which was half of that crystal's measured value, and gave the wrong sign for one with a tiny anisotropy. r²SCAN has no unique form for spins that can tilt. On 60 random magnets with small cells, in the DFT code but with older PAW data and coarser k-meshes, the spin–orbit part in its multicollinear form, which we trust less, differed from the projected form's by a median of 21%, and had the other sign for 6."}, "notes": ["In the calculated order, spins are opposed in all of the Fe–Fe pairs at 4.38 Å and in none at 4.99 Å. The real crystal's pattern can be another.", "The anisotropy is for 0 K, and includes the dipolar energy. We haven't tested the orbital moments against measurements.", "The remaining notes are on the crystal's structure and ground state.", "In our tests on oxides, the gap in r²SCAN with a U missed measured ones by 0.5 eV on average, and was about as often too wide as too narrow.", "r²SCAN+U can choose the wrong magnetic order, or give one to a crystal that really has none."], "caution": "Some of these results are doubtful; see the notes after them.", "values": {"anisotropy_constant_MJ_per_m3": -0.32, "anisotropy_energy_meV_per_magnetic_atom": -0.19, "easy_plane_at_right_angles_to": "c", "direction_is_clear_of_the_known_error": false, "orbital_moments_μB": {"spins along c": {"Fe": 0.014}, "spins along [1 −1 0]": {"Fe": 0.017}}}, "structure": {"cell": {"a": 4.989, "c": 8.764}, "sites": [["Fe", "2b", 0, 0, 0], ["Ge", "2c", "1/3", "2/3", 0.25], ["Sb", "2d", "2/3", "1/3", 0.25], ["O", "12i", 0.013, 0.3519, 0.1309]], "relaxed_in": "r²SCAN+U (U = 2.5 eV on Fe)", "starting_structure": "a calculated one from the Alexandria database"}, "ground_state": {"method": "r²SCAN+U", "program": "dft", "energy_above_hull_meV_per_atom": 72, "magnetic_order": "antiferromagnetic"}, "notes_on_the_results": {"notes": ["Spin–orbit coupling is added to the collinear state by second variation. In r²SCAN the spin moments within atomic spheres are Fe ±4.02, O ±0.08 μB. This calculation leaves out the U, so its moments and gap differ from the ground state's. Without spin–orbit coupling, and on a rough k-mesh, the gap is about 1.9 eV.", "The spins come out lying in the plane at right angles to c. Along c they cost 0.186 meV per magnetic atom more, so K = −0.316 MJ/m³. In our tests on insulators semilocal functionals have missed by as much as this K, so which direction is easiest is in some doubt.", "In meV per magnetic atom, the energy along [1 −1 0] less that along c is made of −0.096 from spin–orbit coupling in second variation and −0.090 from the dipolar fields between the atoms (without a sample's shape). Half the change in each element's spin–orbit energy is Fe −0.069, Ge +0.000, Sb −0.001, O −0.025. That splits what two elements cause together equally between them, and would add up to the first part if second order were exact.", "Orbital moments are means over a site's atoms, projected on orthogonalised (Löwdin) atomic orbitals, in second variation, and positive where parallel to the atom's spin.", "The dipolar part is summed over the spin density of the run without spin–orbit coupling. It leaves out each atom's field on itself, taking an atom to be all the points that lie nearest to it.", "In its projected form, r²SCAN sees the spin density only along the direction that is being tested, so a tilt of the spins away from that direction has no exchange field. Symmetry lets the spins cant when they lie along some of these directions. The projected form leaves out the energy of that canting, which can exceed the whole anisotropy, and reverse its sign. Second variation in the multicollinear form, which includes canting but can also give an ion a false anisotropy, above all one of spin ½, would make the whole energy along [1 −1 0] less that along c −0.219 meV per magnetic atom, in place of −0.186.", "The finest k-mesh has 600 points, with a smearing of 0.05 eV. The directions are compared by their free energies at that smearing. The PAW data and the cutoff, of 594 eV, are the defaults of the DFT code.", "The remaining notes are on the crystal's structure and ground state.", "Another structure of this formula, one built by analogy with a form of CrGeSbO₆, in space group P4_2nm, lies 63 meV per atom below the crystal."]}, "run_times": {"this_property": ["r²SCAN single point (18 atoms, 75 k-points, spin-polarised): 13 s on 4 vCPUs (Intel Xeon).", "NumPy and SciPy, dipolar sum over the spin density: 12 s on 4 vCPUs (Intel Xeon).", "r²SCAN single point with force-theorem magnetic anisotropy, continued from the converged state, 2 runs (18 atoms, 75 k-points, 600-point k-mesh for the non-self-consistent bands, spin-polarised): 2.5 to 3.3 min each on 4 vCPUs (Intel Xeon).", "Together these used 25 vCPU-minutes."]}}